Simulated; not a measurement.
{"formula": "Y3In2Al", "space_group": "Cmmm", "property": "orbital make-up of the electronic states", "method": {"name": "r²SCAN, with Löwdin's projections of the states", "program": "our DFT code", "known_error": "In our tests on 61 crystals, our DFT code and VASP agreed within 0.05 eV on a centre and 1 point on a share nine times in ten, but another choice of orbitals often changes a share by 10 to 60% of itself, and typically moves a centre by 0.1 eV, or by 0.3 for an early metal's d and 0.7 for a metal's p."}, "notes": ["Our DFT code projects the states on free atoms' orbitals, made orthogonal by Löwdin's method, and our own script averages over energy, so counts and shares are approximate.", "A shell's centre is the mean energy of the middle 80% of its filled states, over all its element's atoms, and its marks are the means around their 10% and 90% points. Its count includes its share of the bonds, so a formally empty shell has one too.", "Energies are from the Fermi level, and states are counted down to −17 eV. A shell may have gaps between its marks, so its centre is a mean and needn't be a level. Weight in a distant band can pull a mark far out, and the centre too.", "Densities of states are of both spins, and are converged to about 5%, except beside narrow peaks and in dips. Those at the Fermi level are averaged over about 0.1 eV, so beside a steep edge they take in its tail.", "The rest of the states lies in shells that aren't named, such as most elements' outer s, or in no orbital, as between the atoms. Most metals' empty p shells aren't projected on, so their neighbours' counts and shares take in part of that weight.", "The d shell of Y is wide enough to take in part of the neighbours' states, so its weight in the filled states and at the Fermi level can be too high.", "These states are calculated without spin–orbit coupling, which would split In 5p."], "values": {"filled_shells": {"Y 4d": {"electrons_per_atom": 2.2, "centre_eV": -2.09, "lower_mark_eV": -5.6, "upper_mark_eV": -0.4}, "In 5s": {"electrons_per_atom": 1.2, "centre_eV": -6.03, "lower_mark_eV": -7.5, "upper_mark_eV": -3.3}, "In 5p": {"electrons_per_atom": 2.2, "centre_eV": -2.37, "lower_mark_eV": -5.5, "upper_mark_eV": -0.8}, "Al 3p": {"electrons_per_atom": 2.2, "centre_eV": -2.17, "lower_mark_eV": -4.9, "upper_mark_eV": -0.8}}, "states_at_the_fermi_level_per_eV_per_atom": 0.42, "mean_states_per_eV_per_atom_in_ranges_from_the_fermi_level": {"−1.5 to 0 eV": 0.54, "−0.3 to 0 eV": 0.42, "0 to 0.3 eV": 0.48, "0 to 1.5 eV": 1.02}, "shares_at_the_fermi_level_percent": {"Y 4d": 66, "In 5p": 13, "Al 3p": 7, "In 5s": 4, "the rest": 10}, "states_at_the_fermi_level_per_eV_per_atom_of_its_element": {"Y 4d": 0.55, "In 5s": 0.056, "In 5p": 0.16, "Al 3p": 0.19}}, "structure": {"cell": {"a": 5.269, "b": 15.778, "c": 3.677}, "sites": [["Y", "2a", 0, 0, 0], ["Y", "4i", 0, 0.3387, 0], ["In", "4j", 0, 0.1694, 0.5], ["Al", "2c", 0.5, 0, 0.5]], "relaxed_in": "r²SCAN", "starting_structure": "a calculated one from the Alexandria database"}, "ground_state": {"method": "r²SCAN", "program": "our DFT code", "energy_above_hull_meV_per_atom": 61, "magnetic_order": "none"}, "notes_on_the_results": {"notes": ["Within 1.5 eV of the Fermi level the density of states, per eV and atom and averaged over about 0.1 eV, is highest (1.60) at +0.85 eV. Within 1.5 eV of the Fermi level it is lowest (0.40) at −0.05 eV."]}, "run_times": {"this_property": ["Our DFT code, r²SCAN single point with density of states (6 atoms, 490 k-points, 3,042-point k-mesh for the density of states): 10 s on 16 vCPUs (AMD EPYC)."]}}